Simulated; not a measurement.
{"formula": "Cs3Ag(SeO4)2", "space_group": "P-3m1", "property": "relaxed structure and formation energy", "method": {"name": "r²SCAN", "program": "dft", "known_error": "On oxides and halides in our tests, it missed measured formation enthalpies by 0.07 eV per atom and volumes by 1% on average. Its competing phases and elements may have used any of our builds. Put on one zero, their energies agreed within 0.13 meV per atom in nine of ten, but about one magnetic run in fifty ended in another state."}, "notes": ["A learned potential took the relaxation's first steps, and DFT finished it. No distortion of lower symmetry was looked for, except any that an order of spins or orbitals brings, so the crystal may be unstable against one.", "The hull is built from a list of measured and predicted phases of these elements, in the same method. Most of those were relaxed by a learned potential and then loosely by DFT, which in a few left the potential's cell as it was.", "In our tests the cohesive energies of 22 transition metals missed by 0.4 eV per atom on average, and a compound carries its elements' errors in proportion.", "A label such as Cs1 counts that element's sites, in the structure's order.", "The formation energy is relative to bcc Cs, fcc Ag, trigonal Se and O₂ molecules.", "Our list of phases has no other structure of this formula, so none was compared.", "r²SCAN puts Cu's and Ag's filled d levels too high, so such a compound's gap is typically 0.8 to 1.5 eV too narrow, and can close."], "values": {"formation_energy_eV_per_atom": -1.277, "energy_above_hull_meV_per_atom": 29, "cohesive_energy_eV_per_atom": 3.61, "band_gap_eV": 3.11, "gap_is_direct": false, "least_direct_gap_eV": 3.17, "density_g_per_cm3": 4.78, "volume_Å3_per_atom": 19.65, "magnetic_order": "none", "dimensions_of_bonding": 3, "is_polar": false, "nearest_neighbours_Å": {"Se–O": 1.63, "Ag–O": 2.53, "Cs–O": 2.95}, "neighbours": {"Cs1": "12 O (6 at 3.29 and 6 at 3.62 Å)", "Cs2": "10 O (1 at 2.95, 6 at 3.13 and 3 at 3.39 Å)", "Ag": "6 O at 2.53 Å [AgO₆ octahedron]", "Se": "4 O (1 at 1.63 and 3 at 1.66 Å) [SeO₄ tetrahedron]", "O1": "1 Se at 1.63 Å and 4 Cs (1 at 2.95 and 3 at 3.62 Å)", "O2": "1 Se at 1.66 Å, 1 Ag at 2.53 Å (Se–O–Ag 164°) and 4 Cs (2 at 3.13, 1 at 3.29 and 1 at 3.39 Å)"}, "shortest_distances_of_other_pairs_Å": {"Cs–Se": 3.58, "Cs–Ag": 3.9}, "lowest_mixture_of_other_formulas": [{"formula": "Cs2SeO4", "space_group": "Pnma", "share_of_atoms": 0.75, "formation_energy_eV_per_atom": -1.561, "structure_is_from": "the Materials Project"}, {"formula": "Ag2SeO4", "space_group": "Fddd", "share_of_atoms": 0.25, "formation_energy_eV_per_atom": -0.54, "structure_is_from": "the Materials Project"}], "energy_above_that_mixture_meV_per_atom": 29}, "structure": {"cell": {"a": 6.238, "c": 8.164}, "sites": [["Cs", "1a", 0, 0, 0], ["Cs", "2d", "1/3", "2/3", 0.3155], ["Ag", "1b", 0, 0, 0.5], ["Se", "2d", "1/3", "2/3", 0.7538], ["O", "2d", "1/3", "2/3", 0.9541], ["O", "6i", 0.1889, 0.8111, 0.6838]], "relaxed_in": "r²SCAN", "before_relaxation": {"source": "a calculated one from the Alexandria database", "space_group": "P-3m1", "cell": {"a": 6.342, "c": 8.331}, "sites": [["Cs", "1a", 0, 0, 0], ["Cs", "2d", "1/3", "2/3", 0.3123], ["Ag", "1b", 0, 0, 0.5], ["Se", "2d", "1/3", "2/3", 0.7532], ["O", "2d", "1/3", "2/3", 0.9529], ["O", "6i", 0.1883, 0.8117, 0.6846]]}}, "notes_on_the_results": {"notes": ["Through its 6 O, Ag shares corners with 6 Se. Through its 4 O, Se shares corners with 3 Ag. That count leaves out Cs.", "No moments survive from a start with parallel spins.", "The band gap is indirect, from A to Γ. The least direct gap lies at Γ."]}, "run_times": {"relaxation_and_ground_state": ["The learned potential PET-MAD, first guess at the structure, which DFT may not use (14 atoms): 20 s on 4 vCPUs (Intel Xeon).", "r²SCAN single point, 2 runs (14 atoms): 18 s (36 k-points, spin-polarised) and 19 s (144 k-points) on 4 vCPUs (Intel Xeon).", "r²SCAN relaxation (14 atoms, 36 k-points, 5 steps): 17 s on 4 vCPUs (Intel Xeon).", "r²SCAN single point with band energies, 2 runs (14 atoms, 36 k-points): 21 s (bands at 30 k-points) and 31 s (bands at 46 k-points) on 4 vCPUs (Intel Xeon).", "Together these used 8.4 vCPU-minutes."]}}